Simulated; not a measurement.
{"fragment": "SiCl3CH3", "formula": "SiCH3Cl3", "face": "MnP-type RhSi(011)", "about": "Part of a network of reactions for the thermal atomic layer deposition of RhSi on itself. The slab was cut from the crystal at rev-vdW-DF2's lattice (a = 5.570, b = 3.107, c = 6.393 Å), and is 7.0 Å thick, with its lowest 50% of atoms held and Si outermost. In rev-vdW-DF2 it had the lowest surface energy of 38 endings of 9 low-index faces that aren't polar, each in its smallest cell, at chemical potentials midway between those of the film's equilibria with its two neighbouring solids. In rev-vdW-DF2's tests of this slab with Cl, CO and an adatom, a finer k-mesh than the energies' moved an energy of adsorption by up to 0.02 eV (1.2%), and more held layers by 0.05 eV (3.8%), where the percentages are of those energies' mean size. The film is taken to be this form of the crystal, though it may grow in another, or be amorphous.", "method": "Plane-wave PAW DFT. rev-vdW-DF2 made the structures and vibrations, from starts that learned potentials proposed, and r²SCAN+rVV10, optB88-vdW and RPBE are single points on those structures. optB88-vdW is close kin to rev-vdW-DF2, so their agreement shows little, and RPBE has no dispersion, so it binds large fragments too weakly. A star marks what is adsorbed. Each fragment is alone in its cell on a clean face, where a film that grows is crowded and rough. Energies are electronic, with no zero-point energy unless they say so. The slab is Rh48Si48, with its lowest 48 atoms held, in a cell of 1.58 nm² by 25 Å, with a dipole correction. Its k-mesh is 2×2 shifted for structures and 2×2 shifted for energies, which are extrapolated from a Gaussian smearing of 0.2 eV. Each energy had a search for lower electronic states. rev-vdW-DF2's also tested for a magnet, and the other methods have spin only where it found one. Free molecules and solids were relaxed in rev-vdW-DF2 too, in cells and meshes of their own, and each method has one cutoff for them and the slab. Atoms count as bonded within 1.22 times the sum of their covalent radii plus 0.1 Å, and hollows of different stacking aren't told apart. Wavenumbers are with the slab held still, so by the reduced mass the stretch of a bond to one of its atoms is too low, by up to about half where that atom is much the lighter.", "search": "The learned potential PET-MAD relaxed 112 starts, which were made by bringing the free molecule down onto the face, so a form that lies behind a barrier isn't among them. It then tried 96 changes to the lowest. Another learned potential relaxed 144 more starts. DFT relaxed 5 of the proposed structures.", "known_errors": ["Against 9 binding energies of H, O and small molecules on Ru, Rh and Ir, derived from measurements, the mean absolute error was 0.33 eV (29% of the mean size) in rev-vdW-DF2, 0.49 (43%) in r²SCAN+rVV10, 0.33 (29%) in optB88-vdW and 0.29 (25%) in RPBE. In rev-vdW-DF2, all of them were too strong. RPBE's error is mostly that of NH₃ and two alkanes, which it binds too weakly or not at all. In rev-vdW-DF2, 7 differences between them of over 0.2 eV (0.61 on average) were 25% off, and 100% had the right sign. So rev-vdW-DF2 missed our pass mark (0.2 eV and 25%, with differences under 50% off and 85% right in sign). Trends between faces are barely tested. No measured case had a halogen, a precursor or a large ligand, or was on Mo or a compound.", "A random 75 early fragments were searched again, about three times as hard and from another seed. In rev-vdW-DF2 that found a state over 0.1 eV lower (3% of a mean formation energy) in 6 of them, by at most 0.8 eV. The larger ones among them had had about 50 to 65 starts on PET-MAD, where later ones have 112."], "adsorption_energy_eV": {"reaction": "SiCl3CH3(g) → SiCl3CH3*", "rev-vdW-DF2": -0.47, "r²SCAN+rVV10": -0.54, "optB88-vdW": -0.59, "RPBE": 0.27, "range": "0.86 eV, 184% of their mean size (0.12 eV without RPBE)", "signs": "differ, but only by RPBE's"}, "formation_energy_eV": {"reaction": "CH4(g) + SiH4(g) + 3 HCl(g) → SiCl3CH3* + 4 H2(g)", "rev-vdW-DF2": -2.85, "r²SCAN+rVV10": -3.03, "optB88-vdW": -3.05, "RPBE": -1.69, "range": "1.36 eV, 51% of their mean size (0.20 eV without RPBE)", "signs": "agree"}, "desorption": {"about": "Whole, by detailed balance with an ideal gas, assuming that every collision sticks with no barrier, on 15 sites a nm². It may react sooner. The adsorbate's atoms vibrate harmonically on a rigid slab, with imaginary modes and those under 50 cm⁻¹ raised to that, which understates the entropy of what is loosely bound.", "°C": [200, 300, 400], "rev-vdW-DF2_zero_point_change_on_adsorbing_eV": 0.01, "free_energy_of_adsorption_at_10_Pa_eV": {"rev-vdW-DF2": [0.73, 0.97, 1.2], "r²SCAN+rVV10": [0.67, 0.91, 1.14], "optB88-vdW": [0.62, 0.85, 1.09]}, "log10_rate_constant_per_s": {"rev-vdW-DF2": [11.6, 12.3, 12.8], "r²SCAN+rVV10": [10.9, 11.7, 12.3], "optB88-vdW": [10.4, 11.3, 11.9], "range": [1.2, 1.0, 0.9]}, "unbound_at_this_structure_or_too_weakly_bound_for_a_rate_in": ["RPBE"]}, "in_rev-vdW-DF2": {"bonded": "no bond to the slab", "bonds_to_the_slab_Å": "none, and the nearest contact is 3.06 Å", "own_bonds_Å": {"C1–H2": 1.1, "C1–H3": 1.1, "C1–H4": 1.1, "C1–Si5": 1.84, "Si5–Cl6": 2.05, "Si5–Cl7": 2.06, "Si5–Cl8": 2.07}, "bader_charge_e": -0.03, "bader_charges_e": {"C1": -0.77, "H2": 0.04, "H3": 0.05, "H4": 0.04, "Si5": 2.82, "Cl6": -0.73, "Cl7": -0.74, "Cl8": -0.74}, "work_function_eV": {"clean": 4.84, "with_it": 4.74}, "largest_move_of_a_slab_atom_Å": 0.02, "wavenumbers_cm-1": "11 16 25 33 39 46 147 151 182 203 209 217 419 525 551 737 788 797 1240 1387 1391 2912 3002 3034", "poses_and_their_eV_above_it_on_the_structures_mesh": [["no bond to the slab", 0.0], ["no bond to the slab", 0.02]], "structure_Å": "C1 0.00 0.00 3.14; H2 -0.07 -0.98 3.64; H3 0.00 -0.15 2.04; H4 -0.88 0.61 3.41; Si5 1.55 0.87 3.63; Cl6 1.58 1.29 5.64; Cl7 1.74 2.65 2.60; Cl8 3.22 -0.28 3.21"}, "run_times": ["a search for a fragment's poses with the learned potential PET-MAD (104 atoms): 539 s on 16 vCPUs (AMD EPYC).", "relaxations with a learned potential, and not DFT (104 atoms): 28 s on one shared H100.", "rev-vdW-DF2 relaxation of a slab, 6 runs (96 to 104 atoms): 34 to 1,247 s each on 16 vCPUs (AMD EPYC, Intel Xeon).", "rev-vdW-DF2 single point on a slab, with a search for lower electronic states, 3 runs (96 to 104 atoms): 30 to 249 s each on 16 vCPUs (AMD EPYC).", "r²SCAN+rVV10 single point on a slab, with a search for lower electronic states, 2 runs (96 to 104 atoms): 138 to 241 s each on 16 vCPUs (AMD EPYC, Intel Xeon).", "optB88-vdW single point on a slab, with a search for lower electronic states, 2 runs (96 to 104 atoms): 26 to 56 s each on 16 vCPUs (AMD EPYC).", "RPBE single point on a slab, with a search for lower electronic states, 2 runs (96 to 104 atoms): 19 to 38 s each on 16 vCPUs (AMD EPYC, Intel Xeon).", "rev-vdW-DF2 force constants of an adsorbate by finite differences in the DFT code, 2 runs (104 atoms): 496 to 1,074 s each on 16 vCPUs (AMD EPYC, Intel Xeon)."]}